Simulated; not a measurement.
{"property": "hyperfine couplings of a paramagnetic defect, as ESR and ENDOR would see them", "host": "wurtzite AlN", "formula": "AlN", "defect": "O on a site of N next to Si on a site of Al", "symbol": "O_N–Si_Al", "charge": -1, "spin_S": "1/2", "method": "Every coupling is calculated by DFT, and not measured, in the plane-wave PAW program VASP 6.6.1 (a patched build), with the tensors as in Szász, Hornos, Marsman and Gali (Phys. Rev. B 88, 075202). Each is under its method's name: the screened hybrid HSE06; DD-PBE0, an unscreened hybrid with a share of 1/ε∞ = 0.236 of exact exchange (with ε∞ from r²SCAN in our DFT code); the meta-GGA r²SCAN; or the GGA PBEsol. With less exact exchange a trapped carrier tends to spread further. The cell has 160 sites, on r²SCAN's lattice from our DFT code, with the Γ point alone, a cutoff of 400 eV and the PAW files Al_GW, N, O and Si_GW. The starting structure and the spin came from an earlier search over sites, shapes and spins, in r²SCAN and HSE06 in our DFT code. HSE06 relaxed it at that spin, aiming at forces under 0.05 eV/Å. Each method was then made self-consistent at that one structure and spin, from HSE06's orbitals. To show the one k-point's error, which is probably smaller in the hybrids, PBEsol was also run on a 2×2×2 Monkhorst–Pack mesh. The contact term includes VASP's perturbative term for the core's polarisation at N and O, which VASP finds with a GGA's potential in every method. It leaves out the frozen core's polarisation at Al and Si. The calculation is scalar-relativistic, with no spin–orbit coupling, and so has no g shift and no orbital term. It has no vibrations either. Nuclear spins, moments and abundances are from EasySpin's table, after Stone (IAEA INDC(NDS)-0658 and 0650).", "lab_check": "For nuclei other than transition-metal guests' own, the method passed its check against 73 measured couplings of 45 centres: HSE06's median error in a coupling's size was 7%, with 65 within 30%. DD-PBE0's was 7%, r²SCAN's 10% and PBEsol's 19%. HSE06's median error in 16 measured quadrupole couplings' sizes was 8%, and 58 of 71 centres had the point group of their source's model. Signs weren't checked, and many of the measured values were read from abstracts or from others' tables. Another 8 measured centres have no finished calculation.", "known_error": "In tests in HSE06 on a few centres, the largest coupling of the atom with the most spin changed by up to 7% in a cell twice as large (5 centres, in SiC, AlN, Si₃N₄ and HfO₂), by up to 3% with a higher cutoff and finer grids (9 centres), and by under 1% when relaxed further (10). In the first two of those tests, weaker couplings changed by up to 11% and 6%. All of those were at the Γ point. For five more centres in smaller cells of InGaZnO₄, In₂O₃ and ZnO, three of them at a mean-value point, the higher cutoff and finer grids changed none by over 4%. In narrower gaps the spin reaches further, and the errors are larger: for Se⁺ in Si, in PBEsol, 512 sites on a mesh changed the nearest Si's coupling by about 20%, and a weaker one by over a factor of two. Each PAW file was tested on a few small radicals or free ions, against all-electron X2C in PySCF in the same functional, with the coupling's operator by our own code. Each isotope below has VASP's error in a for the worst test with s-like spin, and for the worst with pure p or d spin, whose a comes from polarisation alone, where there was such a test. Those errors are percentages of the all-electron HSE06 value, and a positive one lies on the side away from zero. With p or d spin, much of r²SCAN's and PBEsol's difference from HSE06 in a is this error in the core's treatment, so b and the atoms' spins compare the functionals more fairly. The field gradients weren't tested in that way. Quadrupole couplings of B, Zn, Ga, Ge and In may be somewhat off. Searching 61 defects again, with three times the random moves, found a lower state at 7 of their 183 stable charges (4%).", "definitions": "Couplings are for H = S·A·I, with the state's whole spin S, and include the sign of the isotope's magnetic moment. The isotropic part a is the contact term. The axial part b is half of the dipolar principal value of largest size, so an axial tensor has a + 2b along its axis and a − b across it. At g = 2, 28.0 MHz splits a line by 1 mT. Vzz is the electric field gradient's principal value of largest size, and η is |Vxx − Vyy|/|Vzz|. In the methods other than HSE06, b and Vzz are from the principal values whose axes lie nearest to HSE06's. An atom's spin is the net spin, in electrons, of all the space that is nearer to it than to any other atom, so a vacancy's is shared among its neighbours. The parts by angular momentum are those within its PAW sphere, which misses much of a diffuse orbital and can take in some of a neighbour's. Places are in Å from the defect's middle. They and the axes are in the Cartesian frame of the primitive cell below. A small v is a vacancy.", "notes": ["The quadrupole coupling of Al may be somewhat too small, through its PAW file."], "structure_in_HSE06": {"in_words": "One O lies 0.93 Å from a 4-fold site of N, with 3 Al at 1.75 to 1.82 Å. One Si lies on a 4-fold site of Al, with 3 N at 1.83 to 1.96 Å. Those two atoms are 2.73 Å apart.", "atoms_as_element_x_y_z_spin": ["O 1.05 -0.61 -0.63 0.02", "Si -1.05 0.61 0.63 0.26", "Al 0.46 -0.26 -2.24 0.00", "Al 0.31 -1.91 0.42 0.12", "Al 1.80 0.68 0.42 0.12", "N -1.30 0.75 2.44 0.03", "N -1.26 2.41 -0.11 0.05", "N -2.71 -0.11 -0.11 0.05", "N 3.51 -0.18 -0.11 0.00", "N 1.91 -2.96 -0.11 0.00"]}, "spin_on_all_atoms_by_element": {"HSE06": {"Al": 0.42, "N": 0.3, "O": 0.02, "Si": 0.26}, "DD-PBE0": {"Al": 0.42, "N": 0.3, "O": 0.02, "Si": 0.26}, "r²SCAN": {"Al": 0.41, "N": 0.31, "O": 0.02, "Si": 0.26}, "PBEsol": {"Al": 0.42, "N": 0.3, "O": 0.02, "Si": 0.25}, "PBEsol on the mesh": {"Al": 0.42, "N": 0.31, "O": 0.02, "Si": 0.25}}, "isotopes": {"²⁹Si": {"I": "1/2", "γ/2π_MHz/T": -8.465, "natural_abundance_percent": 4.6832, "tests_on_radicals": {"with s-like spin": {"all_electron_a_in_HSE06_MHz": -416, "VASP's_error_percent": {"HSE06": 1, "r²SCAN": -5, "PBEsol": 2}}, "with pure p spin": {"all_electron_a_in_HSE06_MHz": -145, "VASP's_error_percent": {"HSE06": 3, "r²SCAN": -15, "PBEsol": 8}}, "VASP's_error_in_b_in_HSE06_percent": -1}}, "¹⁷O": {"I": "5/2", "γ/2π_MHz/T": -5.774, "Q_barn": -0.0256, "natural_abundance_percent": 0.038, "tests_on_radicals": {"with s-like spin": {"all_electron_a_in_HSE06_MHz": -275, "VASP's_error_percent": {"HSE06": 3, "r²SCAN": 15, "PBEsol": 6}}, "with pure p spin": {"all_electron_a_in_HSE06_MHz": -58.8, "VASP's_error_percent": {"HSE06": 5, "r²SCAN": 69, "PBEsol": 19}}, "VASP's_error_in_b_in_HSE06_percent": 2}}, "²⁷Al": {"I": "5/2", "γ/2π_MHz/T": 11.103, "Q_barn": 0.1466, "natural_abundance_percent": 100.0, "tests_on_radicals": {"with s-like spin": {"all_electron_a_in_HSE06_MHz": 640, "VASP's_error_percent": {"HSE06": -1, "r²SCAN": -5, "PBEsol": 0}}, "with pure p spin": {"all_electron_a_in_HSE06_MHz": -118, "VASP's_error_percent": {"HSE06": 4, "r²SCAN": 11, "PBEsol": -4}}, "VASP's_error_in_b_in_HSE06_percent": 0}}, "¹⁴N": {"I": "1", "γ/2π_MHz/T": 3.078, "Q_barn": 0.02044, "natural_abundance_percent": 99.632, "tests_on_radicals": {"with s-like spin": {"all_electron_a_in_HSE06_MHz": 127, "VASP's_error_percent": {"HSE06": 2, "r²SCAN": 13, "PBEsol": 5}}, "with pure p spin": {"all_electron_a_in_HSE06_MHz": 26.2, "VASP's_error_percent": {"HSE06": 6, "r²SCAN": 67, "PBEsol": 22}}, "VASP's_error_in_b_in_HSE06_percent": 3}}}, "about_the_shells": "No symmetry was imposed on the runs. The approximate point group has those of the crystal's operations that keep the nearby atoms within 0.07 Å (0.2 Å in a flexible network, if its bonds match), and the main spins and their couplings within 15%, in HSE06 or on a mesh if one was run. Spins and tensors are averaged over it, since the supercell and its k-point often have less symmetry than the defect. Where they split like nuclei by more than that, the group found is too low. A shell is the nuclei of one element that lie about as far from the defect's middle and whose principal values match within about 5% of the largest, by symmetry or by chance. Its values are their mean, and its place, neighbours and axis are those of one of them. Only the defect's own atoms, those with the most spin and the most strongly coupled are given, and none that lies nearly as close to the defect's image in the next cell. The values are for one frozen structure, whose spin can be gathered on fewer atoms than ESR finds. A real centre that hops or tunnels between like distortions shows their average, and one on another of the host's sites may differ.", "approximate_point_group": "Cs", "shells": [{"nucleus": "²⁹Si", "count": 1, "role": "the defect's own and the one with the most spin in HSE06", "place_Å": "-1.05 0.61 0.63", "neighbours": "3 N at 1.83 to 1.96 Å", "spin_on_each_atom": {"HSE06": 0.264, "DD-PBE0": 0.263, "r²SCAN": 0.256, "PBEsol": 0.25, "PBEsol on the mesh": 0.249}, "spin_in_its_sphere_in_HSE06": {"s": -0.012, "p": 0.059, "d": 0.028}, "isotropic_a_MHz": {"HSE06": 134, "DD-PBE0": 134, "r²SCAN": 136, "PBEsol": 66.3, "PBEsol on the mesh": 68.7}, "axial_b_MHz": {"HSE06": -26.1, "DD-PBE0": -26.1, "r²SCAN": -26.6, "PBEsol": -23.0, "PBEsol on the mesh": -23.2}, "principal_values_in_HSE06_MHz": [166, 154, 81.3], "axis_of_b_in_HSE06": "0.50 0.87 0.00"}, {"nucleus": "¹⁷O", "count": 1, "role": "the defect's own", "place_Å": "1.05 -0.61 -0.63", "from_the_nearest_atom_with_the_most_spin_Å": 2.73, "neighbours": "3 Al at 1.75 to 1.82 Å", "spin_on_each_atom": {"HSE06": 0.021, "DD-PBE0": 0.021, "r²SCAN": 0.018, "PBEsol": 0.022, "PBEsol on the mesh": 0.024}, "spin_in_its_sphere_in_HSE06": {"s": -0.001, "p": 0.011}, "isotropic_a_MHz": {"HSE06": 6.72, "DD-PBE0": 6.63, "r²SCAN": 6.89, "PBEsol": 5.04, "PBEsol on the mesh": 4.48}, "core's_part_of_a_in_HSE06_MHz": 2.26, "axial_b_MHz": {"HSE06": -3.89, "DD-PBE0": -3.9, "r²SCAN": -3.83, "PBEsol": -3.43, "PBEsol on the mesh": -3.87}, "principal_values_in_HSE06_MHz": [11.6, 9.59, -1.06], "axis_of_b_in_HSE06": "0.50 0.87 0.00", "quadrupole_coupling_eQVzz/h_MHz": {"HSE06": 3.78, "DD-PBE0": 3.76, "r²SCAN": 3.64, "PBEsol": 3.4, "PBEsol on the mesh": 3.45}, "η_in_HSE06": 0.33}, {"nucleus": "²⁷Al", "count": 2, "place_Å": "0.31 -1.91 0.42", "from_the_nearest_atom_with_the_most_spin_Å": 2.87, "neighbours": "1 O at 1.82 Å and 3 N at 1.90 to 1.98 Å", "spin_on_each_atom": {"HSE06": 0.122, "DD-PBE0": 0.122, "r²SCAN": 0.124, "PBEsol": 0.111, "PBEsol on the mesh": 0.111}, "spin_in_its_sphere_in_HSE06": {"s": 0.009, "p": 0.022, "d": 0.01}, "isotropic_a_MHz": {"HSE06": 77.2, "DD-PBE0": 77.6, "r²SCAN": 83.7, "PBEsol": 76.6, "PBEsol on the mesh": 82.8}, "axial_b_MHz": {"HSE06": 10.6, "DD-PBE0": 10.6, "r²SCAN": 10.9, "PBEsol": 9.76, "PBEsol on the mesh": 9.5}, "principal_values_in_HSE06_MHz": [98.5, 66.8, 66.4], "axis_of_b_in_HSE06": "-0.65 0.74 0.17", "quadrupole_coupling_eQVzz/h_MHz": {"HSE06": -3.73, "DD-PBE0": -3.73, "r²SCAN": -3.51, "PBEsol": -3.71, "PBEsol on the mesh": -3.68}, "η_in_HSE06": 0.83}, {"nucleus": "¹⁴N", "count": 2, "place_Å": "-2.71 -0.11 -0.11", "from_the_nearest_atom_with_the_most_spin_Å": 1.96, "neighbours": "3 Al at 1.88 to 1.91 Å and 1 Si at 1.96 Å", "spin_on_each_atom": {"HSE06": 0.053, "DD-PBE0": 0.053, "r²SCAN": 0.055, "PBEsol": 0.051, "PBEsol on the mesh": 0.051}, "spin_in_its_sphere_in_HSE06": {"s": 0.011, "p": 0.025}, "isotropic_a_MHz": {"HSE06": 35.1, "DD-PBE0": 35.1, "r²SCAN": 36.3, "PBEsol": 33.8, "PBEsol on the mesh": 34.2}, "core's_part_of_a_in_HSE06_MHz": -1.2, "axial_b_MHz": {"HSE06": 1.98, "DD-PBE0": 1.98, "r²SCAN": 2.12, "PBEsol": 1.81, "PBEsol on the mesh": 1.81}, "principal_values_in_HSE06_MHz": [39.1, 33.2, 33.0], "axis_of_b_in_HSE06": "0.89 -0.23 0.40", "quadrupole_coupling_eQVzz/h_MHz": {"HSE06": 1.04, "DD-PBE0": 1.04, "r²SCAN": 1.07, "PBEsol": 1.02, "PBEsol on the mesh": 1.01}, "η_in_HSE06": 0.42}, {"nucleus": "²⁷Al", "count": 2, "place_Å": "-2.77 3.37 0.45", "from_the_nearest_atom_with_the_most_spin_Å": 3.26, "neighbours": "4 N at 1.88 to 1.90 Å", "spin_on_each_atom": {"HSE06": 0.011, "DD-PBE0": 0.011, "r²SCAN": 0.011, "PBEsol": 0.013, "PBEsol on the mesh": 0.011}, "spin_in_its_sphere_in_HSE06": {"s": 0.003, "p": 0.004, "d": 0.001}, "isotropic_a_MHz": {"HSE06": 24.1, "DD-PBE0": 24.3, "r²SCAN": 25.0, "PBEsol": 27.5, "PBEsol on the mesh": 25.6}, "axial_b_MHz": {"HSE06": 1.69, "DD-PBE0": 1.7, "r²SCAN": 1.79, "PBEsol": 1.84, "PBEsol on the mesh": 1.68}, "principal_values_in_HSE06_MHz": [27.5, 22.6, 22.3], "axis_of_b_in_HSE06": "-0.65 0.35 0.68", "quadrupole_coupling_eQVzz/h_MHz": {"HSE06": 2.22, "DD-PBE0": 2.22, "r²SCAN": 2.15, "PBEsol": 2.07, "PBEsol on the mesh": 2.11}, "η_in_HSE06": 0.53}, {"nucleus": "²⁷Al", "count": 2, "place_Å": "-1.23 2.53 2.97", "from_the_nearest_atom_with_the_most_spin_Å": 3.04, "neighbours": "4 N at 1.86 to 1.89 Å", "spin_on_each_atom": {"HSE06": 0.005, "DD-PBE0": 0.005, "r²SCAN": 0.005, "PBEsol": 0.006, "PBEsol on the mesh": 0.006}, "spin_in_its_sphere_in_HSE06": {"s": 0.003, "p": 0.002}, "isotropic_a_MHz": {"HSE06": 24.3, "DD-PBE0": 24.4, "r²SCAN": 24.6, "PBEsol": 26.8, "PBEsol on the mesh": 22.8}, "axial_b_MHz": {"HSE06": 0.99, "DD-PBE0": 0.99, "r²SCAN": 0.99, "PBEsol": 0.94, "PBEsol on the mesh": 1.02}, "principal_values_in_HSE06_MHz": [26.3, 23.5, 23.2], "axis_of_b_in_HSE06": "-0.15 0.95 0.29", "quadrupole_coupling_eQVzz/h_MHz": {"HSE06": 2.19, "DD-PBE0": 2.19, "r²SCAN": 2.15, "PBEsol": 2.1, "PBEsol on the mesh": 2.12}, "η_in_HSE06": 0.44}, {"nucleus": "²⁷Al", "count": 2, "place_Å": "3.46 -0.21 2.92", "from_the_nearest_atom_with_the_most_spin_Å": 5.13, "neighbours": "4 N at 1.87 to 1.91 Å", "spin_on_each_atom": {"HSE06": 0.006, "DD-PBE0": 0.006, "r²SCAN": 0.006, "PBEsol": 0.007, "PBEsol on the mesh": 0.007}, "spin_in_its_sphere_in_HSE06": {"s": 0.002, "p": 0.002}, "isotropic_a_MHz": {"HSE06": 19.5, "DD-PBE0": 19.6, "r²SCAN": 20.5, "PBEsol": 22.8, "PBEsol on the mesh": 19.2}, "axial_b_MHz": {"HSE06": 0.87, "DD-PBE0": 0.88, "r²SCAN": 0.92, "PBEsol": 0.8, "PBEsol on the mesh": 0.86}, "principal_values_in_HSE06_MHz": [21.3, 18.7, 18.6], "axis_of_b_in_HSE06": "0.82 -0.57 0.06", "quadrupole_coupling_eQVzz/h_MHz": {"HSE06": 3.26, "DD-PBE0": 3.26, "r²SCAN": 3.19, "PBEsol": 3.11, "PBEsol on the mesh": 3.11}, "η_in_HSE06": 0.47}, {"nucleus": "¹⁴N", "count": 2, "place_Å": "-1.18 -2.92 -0.19", "from_the_nearest_atom_with_the_most_spin_Å": 3.62, "neighbours": "4 Al at 1.88 to 1.90 Å", "spin_on_each_atom": {"HSE06": 0.033, "DD-PBE0": 0.033, "r²SCAN": 0.035, "PBEsol": 0.032, "PBEsol on the mesh": 0.033}, "spin_in_its_sphere_in_HSE06": {"s": 0.006, "p": 0.015}, "isotropic_a_MHz": {"HSE06": 17.8, "DD-PBE0": 17.8, "r²SCAN": 19.3, "PBEsol": 17.2, "PBEsol on the mesh": 18.2}, "core's_part_of_a_in_HSE06_MHz": -0.8, "axial_b_MHz": {"HSE06": 1.23, "DD-PBE0": 1.23, "r²SCAN": 1.32, "PBEsol": 1.12, "PBEsol on the mesh": 1.13}, "principal_values_in_HSE06_MHz": [20.2, 16.6, 16.5], "axis_of_b_in_HSE06": "0.19 0.93 0.32", "quadrupole_coupling_eQVzz/h_MHz": {"HSE06": -0.2, "DD-PBE0": -0.2, "r²SCAN": -0.21, "PBEsol": -0.21, "PBEsol on the mesh": -0.18}, "η_in_HSE06": 0.76}], "agreement_between_methods": {"about": "Each is against HSE06. The overlap is 1 − Σ|s − s′|/Σ(|s| + |s′|) over all atoms, and is 1 where their spins are the same. The counts and the mean are over the shells above that have a principal value of 5 MHz or more in HSE06, and the mean is of the changes' sizes, in the principal value whose axis lies nearest to that of HSE06's largest. DD-PBE0 has nearly HSE06's share of exact exchange in this host, so their agreement is little test.", "DD-PBE0": {"overlap_of_the_atoms'_spins": 1.0, "shells_with_the_same_sign_of_a": "8 of 8", "same_strongest_shell": true, "mean_change_in_the_largest_principal_value_percent": 0}, "r²SCAN": {"overlap_of_the_atoms'_spins": 0.98, "shells_with_the_same_sign_of_a": "8 of 8", "same_strongest_shell": true, "mean_change_in_the_largest_principal_value_percent": 4}, "PBEsol": {"overlap_of_the_atoms'_spins": 0.95, "shells_with_the_same_sign_of_a": "8 of 8", "same_strongest_shell": false, "mean_change_in_the_largest_principal_value_percent": 14}}, "host_crystal": {"space_group": "P6_3mc", "primitive_cell_Å": ["3.1071 0.0000 0.0000", "-1.5536 2.6908 0.0000", "0.0000 0.0000 4.9789"], "supercell_matrix": [[-4, 0, 0], [1, -2, 2], [2, 5, 0]], "nearest_image_Å": 12.4}, "run_times": ["a rough start in PBEsol or PBEsol+U, an HSE06 relaxation, and the couplings in HSE06 and then in the three other methods, and in PBEsol on a mesh, in VASP (160 atoms): 2,998 s on 16 vCPUs (Intel Xeon)."]}